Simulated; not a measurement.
{"guest": "Cl", "face": "Mo(111)", "about": "Cl on the face and between the atoms under it. That bears on whether it gathers at the face of a growing film of Mo, or is buried in it. The face was cut from the crystal with a = 3.15 Å.", "coverage": "1 Cl atom in the cell, or 1.9 on each nm²", "method": "Plane-wave PAW DFT in VASP 6.6.1, with its usual datasets at 450 eV. rev-vdW-DF2 made the structures, from the proposals of the learned potential PET-MAD. RPBE, BEEF-vdW and r²SCAN+rVV10 are single points on those, with all lengths scaled to each one's own lattice. The face is an ideal one, in a small cell with no other defect, and energies are electronic unless they say otherwise. The slab is Mo36, 9.7 Å thick with its lowest 9 atoms held, in a cell of 0.52 nm² by 23.5 Å. Its k-mesh is 3×3 for structures and 5×5 for energies, which are extrapolated from a Gaussian smearing of 0.2 eV, and have a dipole correction. The slab's runs have no spin, and each state was tested for a magnet from one start in rev-vdW-DF2. As the clean slab relaxed, an atom moved by 0.34 Å from the ideal cut. Against rev-vdW-DF2's, lengths are +0.9% in RPBE, +0.6% in BEEF-vdW, +0.0% in r²SCAN+rVV10. A depth is measured from the surface that a ball of radius 4 Å traces as it rolls over the film's nuclei. An atom is on the face where that is negative, shallow down to 2.15 Å, and deep from there to 4.3 Å.", "search": "PET-MAD relaxed 76 starts of the atom, on the face and under it, and found 4 minima that leave the other atoms on their sites. DFT relaxed the lowest few of each zone, and also started in up to three shallow holes where PET-MAD has no minimum. A zone's state is the lowest that ended there. Any structure in which whole planes of the film had slid was set aside, even if lower, since these values are for the unfaulted film. PET-MAD then tried 37 bands between near minima, and 48 pushes of the atom. A top is the highest saddle that DFT converged on the lowest route that was found between two states, and was followed down on both sides. A route may begin at any site on the face whose depth is less than −0.8 Å, since moves along the face are taken to be easier. A lower state or route may exist, and a hop this near the face needn't have the bulk's barrier. Last, as a test, each buried state with a film atom over 0.6 Å off its clean site was shaken at random, by about 0.08 Å an atom, and relaxed again. One such shake can miss an unstable state.", "known_errors": ["Our check against measurements, mostly quoted ones, had only lone atoms in pure metals, with no halogen and only two on a lattice site. It added the interstitials' zero-point energies. For the deepest H's energy against the enthalpy of solution in the bulk, in 14 cases (H), rev-vdW-DF2 was off by a mean 0.11 eV (24% of their mean size), and by 21% in the changes between them, which met our mark. The first figure is 42% in RPBE, 52% in BEEF-vdW and 23% in r²SCAN+rVV10. For the face's state against the deepest, beside the enthalpy of segregation, in 15 cases (C, S, Si and H), rev-vdW-DF2 was off by a mean 0.29 eV (23% of their mean size), and by 56% in the changes between them, which missed our mark. The first figure is 25% in RPBE, 25% in BEEF-vdW and 30% in r²SCAN+rVV10. Those on a lattice site were off by 0.70 eV (50%) and 0.75 eV (79%), against measurements that we had marked beforehand as weak.", "For the barriers against measured ones, most of which are of diffusion in the bulk and were set beside the inner hop's, in 15 cases (C, H, N and O), rev-vdW-DF2 was off by a mean 0.24 eV (18% of their mean size), and by 34% in the changes between them, which missed our mark. The first figure is 17% in RPBE, 19% in BEEF-vdW and 19% in r²SCAN+rVV10.", "In random samples, the differences between a case's states and tops moved by a mean 0.01 eV (1% of their mean size) and at most 0.10 eV, in 174 cases, with two more k-points each way in rev-vdW-DF2. Lone atoms' formation energies then moved by a mean 0.01 eV (1% of their mean size) and at most 0.14 eV, in 171 cases. The Bader charges' grid wasn't tested.", "Our DFT code, a second code with its own datasets, differed on the energies between states and tops by a mean 0.02 eV (1% of their mean size) and at most 0.14 eV, in 122 cases, and in r²SCAN+rVV10 by a mean 0.02 eV (1% of their mean size) and at most 0.15 eV, in 122 cases. It didn't repeat the formation energies.", "On lattice sites, a larger slab moved those differences in rev-vdW-DF2 by a mean 0.11 eV (13% of their mean size) and at most 0.53 eV, in 18 cases, and the formation energies by a mean 0.09 eV (5% of their mean size) and at most 0.59 eV, in 20 cases.", "Between the atoms, a larger slab moved those differences in rev-vdW-DF2 by a mean 0.08 eV (4% of their mean size) and at most 0.37 eV, in 9 cases, and the formation energies by a mean 0.05 eV (4% of their mean size) and at most 0.20 eV, in 9 cases.", "With three times the starts, on the same potential, 1 of 119 states and 1 of 15 tops were new or over 0.05 eV lower."], "states": {"on the face": {"formation_energy_eV": {"from": "HCl less ½ H2, in the gas", "rev-vdW-DF2": -2.15, "RPBE": -1.68, "BEEF-vdW": -2.01, "r²SCAN+rVV10": -2.32, "range": "0.64 eV, 31% of their mean size", "signs": "agree"}, "in_rev-vdW-DF2": {"depth_Å": -2.32, "height_over_the_clean_face's_outermost_atoms_Å": 1.64, "nearest_neighbours_Å": {"Mo": [2.49, 2.75, 2.75]}, "bader_charge_e": -0.64, "largest_move_of_a_film_atom_Å": 0.1, "strain_energy_of_the_film_without_its_guests_on_the_structures_mesh_eV": 0.1, "wavenumbers_cm-1": "63 79 237", "it_and_its_neighbours_Å": "Cl 0.00 0.00 1.64; Mo -0.40 -0.69 -0.72; Mo -1.61 1.56 0.05; Mo 2.16 -0.62 0.05"}}, "shallow": "No minimum was found that leaves the other atoms on their sites. DFT's starts there ended 4 with one of the film's atoms moved by over 1.5 Å. The lowest structure at that depth, with one of the film's atoms moved by over 1.5 Å, lies +6.27 eV from the state on the face, in rev-vdW-DF2 on the structures' mesh.", "deep": {"formation_energy_eV": {"from": "HCl less ½ H2, in the gas", "rev-vdW-DF2": 5.98, "RPBE": 6.53, "BEEF-vdW": 6.33, "r²SCAN+rVV10": 6.32, "range": "0.55 eV, 9% of their mean size", "signs": "agree"}, "energy_over_that_on_the_face_eV": {"rev-vdW-DF2": 8.13, "RPBE": 8.21, "BEEF-vdW": 8.34, "r²SCAN+rVV10": 8.64, "range": "0.51 eV, 6% of their mean size", "signs": "agree"}, "in_rev-vdW-DF2": {"depth_Å": 4.01, "height_over_the_clean_face's_outermost_atoms_Å": -4.45, "nearest_neighbours_Å": {"Mo": [2.19, 2.19, 2.21, 2.22]}, "bader_charge_e": -0.91, "largest_move_of_a_film_atom_Å": 0.67, "strain_energy_of_the_film_without_its_guests_on_the_structures_mesh_eV": 4.14, "wavenumbers_cm-1": "291 411 486", "it_and_its_neighbours_Å": "Cl 0.00 0.00 -4.45; Mo 1.10 -0.86 -2.76; Mo -0.42 1.99 -5.26; Mo -1.99 -0.81 -3.94; Mo 1.11 -0.62 -6.27"}}}, "barriers": {"rates": "By transition-state theory for one atom, at kT/h over the highest in free energy of the top and the two states, with no tunnelling or count of equivalent paths. Only that atom vibrates, harmonically and as in rev-vdW-DF2, with modes under 50 cm⁻¹ raised to that. At a top it has the two modes across its own motion.", "°C": [200, 300, 400], "from the face to the deep state": {"route": "PET-MAD's route has 7 saddles, of which DFT tried the highest 2.", "inward": {"barrier_eV": {"rev-vdW-DF2": 8.52, "RPBE": 8.59, "BEEF-vdW": 8.69, "r²SCAN+rVV10": 9.04, "range": "0.52 eV, 6% of their mean size"}, "rev-vdW-DF2_zero_point_change_to_the_top_eV": 0.03, "rev-vdW-DF2_prefactor_at_300_°C_per_s": "3.6e+11", "log10_rate_constant_per_s": {"rev-vdW-DF2": [-79.4, -63.6, -52.4], "RPBE": [-80.2, -64.2, -53.0], "BEEF-vdW": [-81.3, -65.1, -53.8], "r²SCAN+rVV10": [-85.0, -68.2, -56.4], "range": [5.6, 4.6, 4.0]}}, "outward": {"no_single_barrier_or_rate": "On PET-MAD the route passes a minimum 1.6 eV under this state, at a depth of 1.9 Å, from which it has to climb 0.5 eV. If it is that deep, it would hold the atom, and the top's height wouldn't give the time that this way takes.", "top_over_this_state_eV": {"rev-vdW-DF2": 0.39, "RPBE": 0.38, "BEEF-vdW": 0.36, "r²SCAN+rVV10": 0.41, "range": "0.05 eV, 13% of their mean size"}}, "top_in_rev-vdW-DF2": {"depth_Å": 3.34, "height_over_the_clean_face's_outermost_atoms_Å": -3.65, "nearest_neighbours_Å": {"Mo": [2.18, 2.19, 2.2, 2.22]}, "bader_charge_e": -0.89, "largest_move_of_a_film_atom_Å": 0.65, "strain_energy_of_the_film_without_its_guests_on_the_structures_mesh_eV": 4.18, "wavenumbers_cm-1": "329 477", "it_and_its_neighbours_Å": "Cl 0.00 0.00 -3.65; Mo -0.15 1.32 -5.38; Mo 1.54 -1.42 -3.00; Mo -1.60 -1.38 -4.29; Mo 0.02 1.29 -1.85"}, "minima_on_its_two_sides_in_rev-vdW-DF2": {"outer": {"is": "with one of the film's atoms moved by over 1.5 Å", "depth_Å": 2.15, "eV_against_the_top_on_the_structures_mesh": -2.17}, "inner": {"is": "deep", "depth_Å": 4.0, "eV_against_the_top_on_the_structures_mesh": -0.38}}}}, "run_times": ["rev-vdW-DF2 single points on a crystal at several volumes in VASP (1 atoms): 353 s on 16 vCPUs (AMD EPYC).", "RPBE single points on a crystal at several volumes in VASP (1 atoms): 25 s on 16 vCPUs (AMD EPYC).", "BEEF-vdW single points on a crystal at several volumes in VASP (1 atoms): 420 s on 16 vCPUs (AMD EPYC).", "r²SCAN+rVV10 single points on a crystal at several volumes in VASP (1 atoms): 94 s on 16 vCPUs (AMD EPYC).", "a search with the learned potential PET-MAD, 7 runs (36 to 37 atoms): 15 to 1,354 s each on 16 vCPUs (AMD EPYC, Intel Xeon).", "rev-vdW-DF2 relaxation of a slab in VASP, with the learned potential PET-MAD choosing the steps, 15 runs (36 to 37 atoms): 344 to 2,580 s each on 16 vCPUs (AMD EPYC, Intel Xeon).", "rev-vdW-DF2 single point on a slab in VASP, with Bader's charges by critic2, 6 runs (36 to 37 atoms): 449 to 797 s each on 16 vCPUs (AMD EPYC, Intel Xeon).", "RPBE, BEEF-vdW and r²SCAN+rVV10 single points on a slab in VASP, 6 runs (36 to 37 atoms): 1,402 to 3,631 s each on 16 vCPUs (AMD EPYC).", "rev-vdW-DF2 test for spin in VASP (36 atoms): 1,509 s on 16 vCPUs (AMD EPYC).", "rev-vdW-DF2 test for spin, force constants of a guest, and single point without it in VASP, 5 runs (37 atoms): 1,586 to 6,915 s each on 16 vCPUs (AMD EPYC).", "rev-vdW-DF2 search for a saddle in VASP, with the learned potential PET-MAD choosing the steps, 4 runs (37 atoms): 1,479 to 2,465 s each on 16 vCPUs (AMD EPYC, Intel Xeon).", "rev-vdW-DF2 relaxations from a saddle's two sides in VASP, with the learned potential PET-MAD choosing the steps, 2 runs (37 atoms): 1,740 to 1,862 s each on 16 vCPUs (AMD EPYC).", "rev-vdW-DF2 band between two minima in VASP, with the learned potential PET-MAD choosing the steps, 2 runs (37 atoms): 7,949 to 9,243 s each on 32 vCPUs (AMD EPYC, Intel Xeon).", "rev-vdW-DF2 relaxation of a molecule, and its single points in four functionals, in VASP, 2 runs (2 atoms): 132 to 182 s each on 16 vCPUs (AMD EPYC)."]}